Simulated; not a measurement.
{"formula": "LiZnInF6", "space_group": "P4_2nm", "property": "effective masses", "method": {"name": "r²SCAN without spin–orbit coupling or phonons, as the bare bands' conductivity masses, averaged over each edge's carriers at 300 K", "program": "The DFT code and BoltzTraP2 26.3.1", "known_error": "We have no test on bands as narrow as its holes', whose masses depend strongly on the functional, and whose real carriers often hop as small polarons, while in our tests the electrons' masses of 12 semiconductors were 8% off HSE06's."}, "notes": ["A carrier's mass is the harmonic mean over directions.", "The distance to the next band is the least at one k-point, among the states within 0.1 eV of the edge.", "Values are capped at 50 mₑ. A heavier mass is only rough, and the interpolation's noise can make it far too light.", "Coordinates of k are in the reciprocal axes of the conventional cell.", "The remaining notes are on the crystal's structure and ground state.", "The gap of a halide in r²SCAN is typically 25 to 35% too narrow, by our tests."], "structure": {"cell": {"a": 4.764, "c": 9.446}, "sites": [["Li", "2a", 0, 0, 0], ["Zn", "2a", 0, 0, 0.331], ["In", "2a", 0, 0, 0.6652], ["F", "4c", 0.1918, 0.1918, 0.1654], ["F", "4c", 0.1983, 0.1983, 0.4952], ["F", "4c", 0.2005, 0.2005, 0.8329]], "relaxed_in": "r²SCAN", "starting_structure": "a calculated one from the Alexandria database"}, "values": {"electron_mass_mₑ": 0.56, "electron_masses_by_direction_mₑ": {"in the ab plane": 0.57, "along c": 0.54}, "electron_density_of_states_mass_mₑ": 0.55, "effective_density_of_conduction_states_at_300_K_per_cm3": 1e+19, "conduction_bottom_at": "Γ", "distance_to_the_next_conduction_band_eV": 1.42, "hole_mass_mₑ": 3.6, "hole_masses_by_direction_mₑ": {"in the ab plane": 2.4, "along c": "over 50"}, "hole_density_of_states_mass_mₑ": 22, "effective_density_of_valence_states_at_300_K_per_cm3": 2.6e+21, "valence_top_at": "near k = (0.43, 0.03, 0)", "distance_to_the_next_valence_band_eV": 0.0}, "ground_state": {"method": "r²SCAN", "program": "dft", "energy_above_hull_meV_per_atom": 6, "magnetic_order": "none"}, "notes_on_the_results": {"notes": ["Holes, whose edge lies at a point near k = (0.43, 0.03, 0): 2.44 mₑ in the ab plane and 250 along c, with a harmonic mean of 3.63. Their density-of-states mass, with all bands and valleys, is 22.3 mₑ. At the edge's own wavevector, the next band lies 0.12 eV lower. Among the states within 0.1 eV of the edge, that vertical distance falls to zero."]}, "run_times": {"this_property": ["r²SCAN single point with band energies, 3 runs (18 atoms, 75 k-points): from 13 s (bands at 1 k-point) to 29 s (bands at 42 k-points) on 4 vCPUs (Intel Xeon), summing to 66 s.", "r²SCAN single point with band energies, 4 runs (18 atoms, 75 k-points): from 9 s (bands at 250 k-points) to 39 s (bands at 320 k-points) on 16 vCPUs, summing to 93 s.", "BoltzTraP2, band interpolation and Boltzmann transport (18 atoms, 5 bands, 467 irreducible k-points): 14 s on 4 vCPUs (AMD EPYC).", "Together these used 30 vCPU-minutes."]}}